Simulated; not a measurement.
{"formula": "ScNbO4", "space_group": "C2/m", "property": "barrier to an ion's migration", "of": {"ion": "Sc", "charge": 3, "mechanism": "vacancy", "path": "the easiest that leads in all three directions"}, "method": {"name": "r²SCAN in a supercell, on paths from nudged elastic bands in the learned potential PET-MAD", "program": "The DFT code, with UPET 0.3.1 and ASE 3.30 for the paths", "known_error": ""}, "notes": ["The barrier is the least energy, above the lowest form of one isolated vacancy, at which the hops that were found join into one network in three directions. The energy to make the vacancy, its binding to other defects, and zero-point motion are left out.", "The supercell has 72 atoms and repeats every 9.8 Å, with the crystal's lattice held. The vacancy is made by removing Sc³⁺, against a uniform background charge, so no polaron goes with it. A real vacancy may take a lower charge than that.", "The potential's own figures and the size corrections come from structures that the learned potential PET-MAD relaxed and DFT didn't. The potential was trained on r²SCAN, and has no notion of charge.", "Each energy has its own size correction, for the strain between the defect and its periodic copies, which the potential finds in a cell of 288 atoms. By a sum over point charges, the charge's interaction with its copies makes the barrier too high by about 3.1 eV divided by the static permittivity, which wasn't calculated.", "The search follows a limited number of forms and hops, and can miss a lower path.", "Fixed settings of the search for hops, unless a run says otherwise: BFGS relaxes the defect's forms to 0.015 eV/Å or for 150 steps, whichever comes first. Each hop is first relaxed halfway along, in up to 5 of the roomiest ways past the atoms in between. Only hops that may bear on a barrier, and a few more, get a band, by one of those ways. Another way gets one only if its middle lies below that band's top, so a lower way can be missed. A band starts with 5 to 9 images between its ends, and has springs of 1 eV/Å² and the improved tangent. FIRE moves it to 0.3 eV/Å or for 25 steps, and then, with its top image climbing and looser limits for the others, to 0.04 eV/Å or for 80 steps. A band that passes a resting place is split there. A top image that hasn't settled is then moved on its own, by BFGS. A hop is given up if its ends relax to other places, if over 0.12 eV/Å is left on its top image, or if an atom jumps over 2.2 Å between images. In a larger cell BFGS relaxes each form and saddle to 0.01 eV/Å or for 110 steps, with a saddle kept from moving along its unstable mode, or along its band if none is found. It counts as lost there if its fastest atom's distance to one of its 4 nearest neighbours changes by over 0.3 Å. Any band still running 120 minutes into the search is stopped, and so is any relaxation at 180 minutes.", "Fixed settings of the denser bands in PET-MAD: up to 12 hops that still have no saddle, and may decide the easiest path or the barrier that was asked for, get such bands from two starts, and keep the lower. Those have 7 to 35 images between their ends, whatever number the run has set, and springs of 5 eV/Å². FIRE moves them whole for up to 250 steps, and only then do their top images climb, by BFGS. They are given up 220 minutes into the search, and in this potential the search's other two limits on time are 180 minutes longer than usual.", "Fixed settings of DFT's correction of a hop: it takes up to 10 quasi-Newton steps, which start from the potential's force constants and move no atom over 0.2 Å. They end once the next is predicted to change the energy by under 0.02 eV, or 0.06 after the last that is allowed, and that change is added. A saddle whose first forces reach 0.15 eV/Å (rms) is also tested by a step off it, if any step is left.", "The remaining notes are on the crystal's structure and ground state.", "In a wide-gap oxide of Ti, V, Nb, Ta, Mo or W, the gap in r²SCAN is typically 0 to 15% below the measured edge of absorption, by our tests."], "values": {"barrier_in_all_three_directions_eV": 2.82, "hops_calculated_in_DFT": [{"between": "two Sc sites", "length_Å": 3.29, "saddle_above_the_lowest_form_eV": 2.43}, {"between": "two Sc sites", "length_Å": 5.1, "saddle_above_the_lowest_form_eV": 2.62}, {"between": "two Sc sites", "length_Å": 5.55, "direction": "in the ac plane", "saddle_above_the_lowest_form_eV": 2.82}], "neighbours_of_the_moving_ion": {"at_the_limiting_saddle": "4 O at 2.00 to 2.13 Å, 2 more O at 2.86 Å and 2 Nb at 2.92 Å", "nearest_other_atom_there": "O at 3.29 Å", "nearest_O_there_had_they_not_moved": "2.09 to 2.65 Å", "nearest_O_when_it_is_on_its_lattice_site": "6 at 2.02 to 2.24 Å"}, "size_correction_in_the_barrier_eV": -0.05, "by_the_learned_potential_alone": {"barrier_in_all_three_directions_eV": 2.82, "energies_along_the_limiting_hop_without_size_correction_eV": [0.02, 0.54, 1.56, 1.73, 1.63, 2.37, 2.87, 2.32, 1.61, 1.7, 1.56, 0.59, 0.0], "limiting_hop_bows_by_Å": 1.3}}, "structure": {"cell": {"a": 12.87, "b": 3.901, "c": 6.855, "beta": 107.11}, "sites": [["Sc", "4i", 0.1982, 0, 0.3022], ["Nb", "4i", 0.1015, 0, 0.7195], ["O", "4i", 0.0517, 0, 0.3658], ["O", "4i", 0.1358, 0, 0.9945], ["O", "4i", 0.25, 0, 0.6445], ["O", "4i", 0.3698, 0, 0.3013]], "relaxed_in": "r²SCAN", "starting_structure": "a calculated one from the Open Quantum Materials Database"}, "ground_state": {"method": "r²SCAN", "program": "dft", "energy_above_hull_meV_per_atom": 21, "magnetic_order": "none"}, "notes_on_the_results": {"notes": ["In the potential, and before any correction for the cell's size, the limiting hop has a resting place on the way, 1.24 eV below the saddle.", "On the potential's vacancy and saddle, r²SCAN found forces of 0.21 eV/Å (rms). Relaxing them in r²SCAN moved atoms by up to 0.08 Å. That took 1 step for the vacancy and 1 step for the saddle.", "Of 4 candidate hops, the potential has a finished band for each. With no correction for the cell's size, it has the limiting hop's top at 2.87 eV. The lowest hop that this calculation left to the potential is one of 3.90 Å along b, with its top at 1.85 eV.", "The easiest path, which crosses the crystal along b, takes 1.83 eV, by a calculation that rests partly on structures which only the potential relaxed.", "In the supercell the potential has 1.85 eV for the saddle that limits its own easiest path, and on the same structures, with no atom moved, a second potential, PET-OMat, has 1.85 eV.", "The remaining notes are on the crystal's structure and ground state.", "The crystal lies 21 meV per atom above another structure of this formula, one from the Materials Project in space group P2/c."]}, "run_times": {"this_property": ["The learned potential PET-MAD, relaxations and nudged elastic bands for a vacancy's hops, then single points of the smaller cell in PET-OMat (71 atoms, at least 4 paths, minima and saddles relaxed again with 287 atoms): 17 min on 16 vCPUs (Intel Xeon).", "The learned potential PET-MAD, finite-difference Hessian to precondition DFT's steps, 4 runs (71 atoms): 75 to 83 s each on 4 vCPUs (AMD EPYC), summing to 5.4 min.", "r²SCAN single point, 11 runs (71 atoms, 1 k-point, charged cell): 16 to 19 s each on 4 vCPUs (AMD EPYC), summing to 3.3 min.", "Together these used 5.1 vCPU-hours."]}}